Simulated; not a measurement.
{"formula": "Ta2Ru3Pt2", "space_group": "C2/m", "property": "relaxed structure and formation energy", "method": {"name": "r²SCAN", "program": "dft", "known_error": "On alloys and other crystals with few anions or none in our tests, it missed measured formation enthalpies by 0.05 eV per atom and volumes by 1.5% on average. Its competing phases and elements may have used any of our builds. Put on one zero, their energies agreed within 0.13 meV per atom in nine of ten, but about one magnetic run in fifty ended in another state."}, "notes": ["A learned potential took the relaxation's first steps, and DFT finished it. No distortion of lower symmetry was looked for, except any that an order of spins or orbitals brings, so the crystal may be unstable against one.", "The values with spin–orbit coupling rest on a further run, with no atom moved. All the others leave it out.", "The hull is built from a list of measured and predicted phases of these elements, in the same method. Most of those were relaxed by a learned potential and then loosely by DFT, which in a few left the potential's cell as it was.", "In our tests the cohesive energies of 22 transition metals missed by 0.4 eV per atom on average, and a compound carries its elements' errors in proportion.", "The states at the Fermi level are averaged over about 0.1 eV.", "A label such as Ru1 counts that element's sites, in the structure's order.", "The formation energy is relative to bcc Ta, hcp Ru and fcc Pt.", "Our list of phases has no other structure of this formula, so none was compared."], "values": {"formation_energy_eV_per_atom": -0.451, "energy_above_hull_meV_per_atom": 101, "cohesive_energy_eV_per_atom": 7.05, "band_gap_eV": 0.0, "states_at_fermi_level_per_eV_per_atom": 0.66, "unenhanced_sommerfeld_coefficient_mJ_per_K2_per_mol_of_atoms": 1.56, "density_g_per_cm3": 16.59, "volume_Å3_per_atom": 15.09, "magnetic_order": "none", "formation_energy_with_spin_orbit_eV_per_atom": -0.453, "band_gap_with_spin_orbit_eV": 0.0, "states_at_fermi_level_with_spin_orbit_per_eV_per_atom": 0.68, "dimensions_of_bonding": 3, "is_polar": false, "nearest_neighbours_Å": {"Ta–Ru": 2.6, "Ru–Pt": 2.75}, "neighbours": {"Ta": "6 Ru at 2.60 to 2.78 Å, 5 Pt (1 at 2.78, 2 at 2.83 and 2 at 2.85 Å) and 1 Ta at 3.01 Å [cuboctahedron]", "Ru1": "4 Ta at 2.72 Å, 6 Ru (4 at 2.74 and 2 at 2.79 Å) and 2 Pt at 2.75 Å [cuboctahedron]", "Ru2": "4 Ta (1 at 2.60, 2 at 2.73 and 1 at 2.78 Å), 5 Ru (4 at 2.74 and 1 at 2.79 Å) and 3 Pt (2 at 2.79 and 1 at 2.83 Å) [cuboctahedron]", "Pt": "4 Ru (1 at 2.75, 2 at 2.79 and 1 at 2.83 Å), 3 Pt (2 at 2.78 and 1 at 2.79 Å) and 5 Ta (1 at 2.78, 2 at 2.83 and 2 at 2.85 Å) [cuboctahedron]"}, "lowest_mixture_of_other_formulas": [{"formula": "Ta2Ru3Pt3", "space_group": "Pmmm", "share_of_atoms": 0.703, "formation_energy_eV_per_atom": -0.596, "structure_is_from": "Alexandria"}, {"formula": "Ta3Ru5", "space_group": "Pbam", "share_of_atoms": 0.264, "formation_energy_eV_per_atom": -0.401, "structure_is_by_analogy": true}, {"formula": "TaPt2", "space_group": "Cmcm", "share_of_atoms": 0.033, "formation_energy_eV_per_atom": -0.817, "structure_is_from": "the Materials Project"}], "energy_above_that_mixture_meV_per_atom": 101}, "structure": {"cell": {"a": 8.784, "b": 3.914, "c": 6.213, "beta": 98.64}, "sites": [["Ta", "4i", 0.4217, 0, 0.2671], ["Ru", "2a", 0, 0, 0], ["Ru", "4i", 0.2889, 0, 0.8637], ["Pt", "4i", 0.1425, 0, 0.4263]], "relaxed_in": "r²SCAN", "before_relaxation": {"source": "a calculated one from the Alexandria database", "space_group": "C2/m", "cell": {"a": 8.847, "b": 3.946, "c": 6.256, "beta": 98.56}, "sites": [["Ta", "4i", 0.4224, 0, 0.2678], ["Ru", "2a", 0, 0, 0], ["Ru", "4i", 0.2883, 0, 0.8634], ["Pt", "4i", 0.1426, 0, 0.4264]]}}, "notes_on_the_results": {"notes": ["No lower state came from starting with parallel or opposed spins."]}, "run_times": {"relaxation_and_ground_state": ["The learned potential PET-MAD, first guess at the structure, which DFT may not use (7 atoms): 13 s on 4 vCPUs (AMD EPYC).", "r²SCAN single point, 7 runs (7 atoms): from 11 s (320 k-points, light settings) to 31 s (320 k-points, spin-polarised, light settings) on 4 vCPUs, summing to 2.2 min.", "r²SCAN single point, 4 runs: from 8 s (7 atoms, 864 k-points) to 18 s (14 atoms, 160 k-points, spin-polarised, light settings) on 16 vCPUs (AMD EPYC), summing to 51 s.", "r²SCAN relaxation (7 atoms, 400 k-points, 7 steps): 13 s on 16 vCPUs (AMD EPYC).", "r²SCAN single point with band energies (7 atoms, 480 k-points, bands at 593 k-points): 12 s on 16 vCPUs (AMD EPYC).", "r²SCAN single point with density of states (7 atoms, 240 k-points, 1,920-point k-mesh for the density of states): 9 s on 16 vCPUs (AMD EPYC).", "r²SCAN+SOC single point with density of states (7 atoms, 240 k-points, 1,920-point k-mesh for the density of states): 34 s on 16 vCPUs (AMD EPYC).", "Together these used 41 vCPU-minutes."]}}